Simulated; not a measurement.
{"formula": "Ti3GeO7", "space_group": "P2_1/m", "property": "effective masses", "method": {"name": "r²SCAN+U without spin–orbit coupling or phonons, as the bare bands' conductivity masses, averaged over each edge's carriers at 300 K", "program": "The DFT code and BoltzTraP2 26.3.1", "known_error": "We have no test on the edges of a gap that may lie between d levels, whose masses depend strongly on the functional and the U."}, "notes": ["A carrier's mass is the harmonic mean over directions.", "The distance to the next band is the least at one k-point, among the states within 0.1 eV of the edge.", "Values are capped at 50 mₑ. A heavier mass is only rough, and the interpolation's noise can make it far too light.", "Coordinates of k are in the reciprocal axes of the conventional cell.", "The remaining notes are on the crystal's structure and ground state.", "In our tests on oxides, the gap in r²SCAN with a U missed measured ones by 0.5 eV on average, and was about as often too wide as too narrow."], "structure": {"cell": {"a": 6.537, "b": 3.753, "c": 10.677, "beta": 96.82}, "sites": [["Ti", "2e", 0.0502, 0.25, 0.3936], ["Ti", "2e", 0.193, 0.25, 0.0642], ["Ti", "2e", 0.7417, 0.25, 0.1603], ["Ge", "2e", 0.4714, 0.25, 0.6206], ["O", "2e", 0.0639, 0.25, 0.2171], ["O", "2e", 0.2438, 0.25, 0.8803], ["O", "2e", 0.3475, 0.25, 0.4555], ["O", "2e", 0.4539, 0.25, 0.1275], ["O", "2e", 0.7451, 0.25, 0.334], ["O", "2e", 0.8565, 0.25, 0.9827], ["O", "2e", 0.9681, 0.25, 0.5738]], "relaxed_in": "r²SCAN+U (U = 1.4 eV on Ti)", "starting_structure": "a guess, made by putting other elements into another crystal's structure, and relaxing or resizing it with learned potentials"}, "values": {"electron_mass_mₑ": 2.1, "electron_masses_by_direction_mₑ": {"along b": 0.86, "along a": 4.4, "normal to the ab plane": 43}, "electron_density_of_states_mass_mₑ": 3.2, "effective_density_of_conduction_states_at_300_K_per_cm3": 1.4e+20, "conduction_bottom_at": "zone-boundary point k = (0.5, 0, 0)", "distance_to_the_next_conduction_band_eV": 0.02, "hole_mass_mₑ": 2.5, "hole_masses_by_direction_mₑ": {"along b": 1.2, "along a": 2.7, "normal to the ab plane": "over 50"}, "hole_density_of_states_mass_mₑ": 5.7, "effective_density_of_valence_states_at_300_K_per_cm3": 3.4e+20, "valence_top_at": "near k = (0.49, 0.47, −0.07)", "distance_to_the_next_valence_band_eV": 0.0}, "ground_state": {"method": "r²SCAN+U", "program": "dft", "energy_above_hull_meV_per_atom": 83, "magnetic_order": "none"}, "notes_on_the_results": {"notes": ["Holes, whose edge lies at a point near k = (0.49, 0.47, −0.07): 1.18 mₑ along b, 2.73 along a and over 270 normal to the ab plane, with a harmonic mean of 2.47. Their density-of-states mass, with all bands and valleys, is 5.73 mₑ. At the edge's own wavevector, the next band lies 0.04 eV lower. Among the states within 0.1 eV of the edge, that vertical distance falls to zero."]}, "run_times": {"this_property": ["r²SCAN+U single point with band energies, 7 runs (22 atoms, 150 k-points): from 7 s (bands at 1 k-point) to 28 s (bands at 320 k-points) on 16 vCPUs (AMD EPYC), summing to 2.1 min.", "BoltzTraP2, band interpolation and Boltzmann transport (22 atoms, 7 bands, 657 irreducible k-points): 39 s on 4 vCPUs (AMD EPYC).", "Together these used 36 vCPU-minutes."]}}